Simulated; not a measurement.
{"fragment": "MoCl3", "formula": "MoCl3", "face": "tetragonal MoSi₂(110)", "about": "Part of a network of reactions for the thermal atomic layer deposition of MoSi2 on itself. The slab was cut from the crystal at rev-vdW-DF2's lattice (a = 3.215, c = 7.867 Å), and is 6.8 Å thick, with its lowest 50% of atoms held and Mo and Si outermost. In rev-vdW-DF2 its surface energy is 8% above that of the lowest face that was tried, (112), at chemical potentials midway between those of the film's equilibria with its two neighbouring solids. In rev-vdW-DF2's tests of this slab with Cl, CO and an adatom, a finer k-mesh than the energies' moved an energy of adsorption by up to 0.005 eV (0.2%), a wider cell (where the site was the same) by 0.007 eV (0.3%), and more held layers by 0.04 eV (2.1%), where the percentages are of those energies' mean size. The film is taken to be this form of the crystal, though it may grow in another, or be amorphous.", "method": "Plane-wave PAW DFT. rev-vdW-DF2 made the structures and vibrations, from starts that learned potentials proposed, and r²SCAN+rVV10, optB88-vdW and RPBE are single points on those structures. optB88-vdW is close kin to rev-vdW-DF2, so their agreement shows little, and RPBE has no dispersion, so it binds large fragments too weakly. A star marks what is adsorbed. Each fragment is alone in its cell on a clean face, where a film that grows is crowded and rough. Energies are electronic, with no zero-point energy unless they say so. The slab is Mo28Si56, with its lowest 42 atoms held, in a cell of 1.25 nm² by 25 Å, with a dipole correction. Its k-mesh is 2×2 shifted for structures and 3×3 for energies, which are extrapolated from a Gaussian smearing of 0.2 eV. Each energy had a search for lower electronic states. rev-vdW-DF2's also tested for a magnet, and the other methods have spin only where it found one. Free molecules and solids were relaxed in rev-vdW-DF2 too, in cells and meshes of their own, and each method has one cutoff for them and the slab. Atoms count as bonded within 1.22 times the sum of their covalent radii plus 0.1 Å, and hollows of different stacking aren't told apart. Wavenumbers are with the slab held still, so by the reduced mass the stretch of a bond to one of its atoms is too low, by up to about half where that atom is much the lighter.", "search": "The learned potential PET-MAD relaxed 112 starts, which were made by docking it at random sites. It then tried 64 changes to the lowest. Another learned potential relaxed 144 more starts. DFT relaxed 5 of the proposed structures.", "known_errors": ["Against 9 binding energies of H, O and small molecules on Ru, Rh and Ir, derived from measurements, the mean absolute error was 0.33 eV (29% of the mean size) in rev-vdW-DF2, 0.49 (43%) in r²SCAN+rVV10, 0.33 (29%) in optB88-vdW and 0.29 (25%) in RPBE. In rev-vdW-DF2, all of them were too strong. RPBE's error is mostly that of NH₃ and two alkanes, which it binds too weakly or not at all. In rev-vdW-DF2, 7 differences between them of over 0.2 eV (0.61 on average) were 25% off, and 100% had the right sign. So rev-vdW-DF2 missed our pass mark (0.2 eV and 25%, with differences under 50% off and 85% right in sign). Trends between faces are barely tested. No measured case had a halogen, a precursor or a large ligand, or was on Mo or a compound.", "In all 26 whole reactions that were checked against tabulated enthalpies (of metal halides, carbonyls and RuO₄), all four methods put the way from the gaseous precursor to the film too far uphill, by a mean 1.6 to 1.9 eV a molecule (47% to 57% of the mean size). Their spread doesn't show this error, and how it's shared among the steps is unknown.", "A random 75 early fragments were searched again, about three times as hard and from another seed. In rev-vdW-DF2 that found a state over 0.1 eV lower (3% of a mean formation energy) in 6 of them, by at most 0.8 eV. The larger ones among them had had about 50 to 65 starts on PET-MAD, where later ones have 112."], "first_starts_that_became_something_else_on_PET-MAD": {"MoCl2* + Cl*": 4}, "adsorption_energy_eV": {"reaction": "MoCl3(g) → MoCl3*", "unpaired_electrons_in_the_gas": 3, "rev-vdW-DF2": -4.8, "r²SCAN+rVV10": -4.8, "optB88-vdW": -4.72, "RPBE": -3.1, "range": "1.70 eV, 39% of their mean size (0.08 eV without RPBE)", "signs": "agree"}, "formation_energy_eV": {"reaction": "Mo(solid) + 3 HCl(g) → MoCl3* + 1.5 H2(g)", "rev-vdW-DF2": -3.71, "r²SCAN+rVV10": -4.11, "optB88-vdW": -3.93, "RPBE": -2.52, "range": "1.59 eV, 45% of their mean size (0.40 eV without RPBE)", "signs": "agree"}, "desorption": {"about": "Whole, by detailed balance with an ideal gas, assuming that every collision sticks with no barrier, on 15 sites a nm². It may react sooner. The adsorbate's atoms vibrate harmonically on a rigid slab, with imaginary modes and those under 50 cm⁻¹ raised to that, which understates the entropy of what is loosely bound.", "°C": [200, 300, 400], "rev-vdW-DF2_zero_point_change_on_adsorbing_eV": 0.03, "free_energy_of_adsorption_at_10_Pa_eV": {"rev-vdW-DF2": [-3.37, -3.08, -2.8], "r²SCAN+rVV10": [-3.37, -3.09, -2.81], "optB88-vdW": [-3.3, -3.01, -2.73], "RPBE": [-1.67, -1.38, -1.1]}, "log10_rate_constant_per_s": {"rev-vdW-DF2": [-32.1, -23.4, -17.3], "r²SCAN+rVV10": [-32.2, -23.5, -17.4], "optB88-vdW": [-31.3, -22.8, -16.8], "RPBE": [-14.0, -8.4, -4.6], "range": [18.2, 15.1, 12.8], "range_without_RPBE": [0.9, 0.7, 0.6]}}, "in_rev-vdW-DF2": {"bonded": "Mo to 2 Mo and 2 Si; Cl to 1 Mo (×3)", "bonds_to_the_slab_Å": {"Mo1–Si(s)": [2.4, 2.49], "Mo1–Mo(s)": [3.07, 3.07], "Cl2–Mo(s)": [2.54], "Cl3–Mo(s)": [2.54], "Cl4–Mo(s)": [2.7]}, "own_bonds_Å": {"Mo1–Cl2": 2.38, "Mo1–Cl3": 2.38, "Mo1–Cl4": 2.59}, "bader_charge_e": -0.94, "bader_charges_e": {"Mo1": 0.77, "Cl2": -0.57, "Cl3": -0.57, "Cl4": -0.58}, "work_function_eV": {"clean": 4.45, "with_it": 4.77}, "d_band_centre_of_the_bonded_atoms_when_clean_eV": -0.11, "moment_of_the_cell_μB": 1.52, "largest_move_of_a_slab_atom_Å": 0.17, "wavenumbers_cm-1": "54 67 73 100 109 131 178 183 190 205 293 327", "poses_and_their_eV_above_it_on_the_structures_mesh": [["Mo to 2 Mo and 2 Si; Cl to 1 Mo (×3)", 0.0], ["Mo to 2 Mo and 2 Si; Cl to 1 Mo (×3)", 0.04], ["Mo to 3 Mo and 4 Si; Cl to 1 Mo (×3)", 0.1], ["Mo to 2 Mo and 2 Si; Cl to 1 Mo (×2)", 0.11]], "structure_Å": "Mo1 0.00 0.00 2.01; Cl2 -0.71 -2.22 2.52; Cl3 0.15 2.32 2.52; Cl4 2.52 -0.50 2.40; Si(s) 1.09 -0.21 -0.11; Si(s) -1.59 0.31 0.12; Mo(s) -0.65 -2.21 -0.02; Mo(s) 0.21 2.30 -0.02; Mo(s) 3.60 -0.69 -0.06"}, "run_times": ["a search for a fragment's poses with the learned potential PET-MAD (88 atoms): 388 s on 16 vCPUs (AMD EPYC).", "relaxations with a learned potential, and not DFT (88 atoms): 20 s on one shared H100.", "rev-vdW-DF2 relaxation of a slab, 6 runs (84 to 88 atoms): 23 to 227 s each on 16 vCPUs (AMD EPYC, Intel Xeon).", "rev-vdW-DF2 single point on a slab, with a search for lower electronic states, 3 runs (84 to 88 atoms): 23 to 313 s each on 16 vCPUs (AMD EPYC, Intel Xeon).", "r²SCAN+rVV10 single point on a slab, with a search for lower electronic states, 2 runs (84 to 88 atoms): 89 to 311 s each on 16 vCPUs (AMD EPYC, Intel Xeon).", "optB88-vdW single point on a slab, with a search for lower electronic states, 2 runs (84 to 88 atoms): 34 to 213 s each on 16 vCPUs (AMD EPYC).", "RPBE single point on a slab, with a search for lower electronic states, 2 runs (84 to 88 atoms): 37 to 325 s each on 16 vCPUs (AMD EPYC, Intel Xeon).", "rev-vdW-DF2 force constants of an adsorbate by finite differences in the DFT code (88 atoms): 408 s on 16 vCPUs (AMD EPYC)."]}